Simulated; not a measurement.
{"formula": "NdEr3S6", "space_group": "P2_1/m", "property": "refractive index and optical absorption", "method": {"name": "r²SCAN by independent particles, moved to HSE06's gap, without excitons, local fields, phonons or spin–orbit coupling", "program": "our DFT code"}, "notes": ["The 4f electrons of Nd and Er are held in the core, so every transition from or to them is missing, and the real crystal can absorb light below these onsets.", "The onsets share the error of HSE06's gap. In our tests on six semiconductors with 4f electrons in the core, HSE06's gap was narrower than the measured one, mostly an edge of absorption, by 0.35 eV on average and by up to 0.6.", "The remaining notes are on the crystal's structure and ground state.", "Nd and Er are calculated as trivalent, with their 4f electrons held in the core, so those moments and levels are left out. Their PAW files are pslibrary's, regenerated with an added f projector that was set by agreement with VASP.", "The gap in r²SCAN is typically 20 to 30% too narrow, by our tests."], "caution": "Some of these results are doubtful; see the notes after them.", "structure": {"cell": {"a": 10.992, "b": 3.952, "c": 11.262, "beta": 108.85}, "sites": [["Nd", "2e", 0.0492, 0.25, 0.1952], ["Er", "2e", 0.1614, 0.25, 0.5868], ["Er", "2e", 0.4412, 0.25, 0.3328], ["Er", "2e", 0.6801, 0.25, 0.0019], ["S", "2e", 0.1186, 0.25, 0.9635], ["S", "2e", 0.3944, 0.25, 0.5584], ["S", "2e", 0.4777, 0.25, 0.1117], ["S", "2e", 0.7343, 0.25, 0.7719], ["S", "2e", 0.8027, 0.25, 0.2513], ["S", "2e", 0.9182, 0.25, 0.5932]], "relaxed_in": "r²SCAN", "starting_structure": "a calculated one from the Materials Project"}, "values": {"refractive_index_at_long_wavelengths": 2.5, "electronic_permittivity": 6.23, "refractive_index_at_589_nm": 2.67, "refractive_index_at_589_nm_by_polarisation": {"at 7° from a": 2.64, "along b": 2.67, "nearly perpendicular to the ab plane": 2.68}, "birefringence_at_long_wavelengths": 0.024, "birefringence_at_589_nm": 0.036, "abbe_number": null, "onset_of_direct_absorption_at_1_per_μm_eV": 2.47, "onset_above_band_gap_eV": 0.68, "onset_of_direct_absorption_at_10_per_μm_eV": 3.84, "direct_absorption_at_589_nm_per_μm": 0.047, "efficiency_of_an_ideal_solar_cell_0.5_μm_thick_by_direct_absorption_percent": 10.0}, "ground_state": {"method": "r²SCAN", "program": "our DFT code", "energy_above_hull_meV_per_atom": 0, "magnetic_order_without_4f_moments": "none"}, "notes_on_the_results": {"notes": ["Every transition is moved up by 0.47 eV, which makes the least direct gap 1.80 eV, as in HSE06. That is also its band gap.", "The transition across r²SCAN's least direct gap, at Γ, is forbidden or nearly so: its Kane energy 2|p|²/m is under 0.01 eV. The first transition at that point whose mean Kane energy is 1 eV or more lies 1.42 eV higher.", "Direct absorption that is under 1 per μm, but can still matter in a thick piece, begins at the least direct gap of 1.80 eV.", "Some polarisation reaches 1 per μm at 2.35 eV, and at 2.59 eV all of them do, a spread of 0.24 eV. The first polarisation lies at 23° from c and the last along b, 90° apart.", "Up to 9 eV, the mean ε₂, smoothed, has a peak of 9.4 at 5.6 eV.", "Light of 589 nm lies above the direct gap, so the index there is the real part of a complex one, which we haven't tested and which can change fast with the wavelength. The mean index rises by 0.1580 from 656 to 486 nm, for an Abbe number of 10.6, which doesn't count, since the crystal absorbs at or near those wavelengths.", "Sunlight (AM1.5G) offers 19.7 mA/cm² above the band gap of 1.80 eV, of which a film 500 nm thick on a mirror, with no reflection at its front, absorbs 7.4. With only the radiative loss of a perfect absorber with that gap, a film's efficiency would be 10.0%."], "on_the_method": {"known_error": "We have no test with 4f electrons held in the core, and in our tests on 54 other crystals with direct gaps over 1.2 eV, it missed the refractive index measured below the gap by 3% on average."}}, "run_times": {"this_property": ["Our DFT code, HSE06 single point with band energies (20 atoms, 48 k-points, bands at 2 k-points): 5.2 min on 32 vCPUs (AMD EPYC).", "Our DFT code, r²SCAN single point with independent-particle optics, 2 runs (20 atoms, 48 k-points): 38 s (1 k-point for the optics, 70 empty bands) and 15 min (126 empty bands) on 4 vCPUs (AMD EPYC).", "Together these used 3.8 vCPU-hours."]}}